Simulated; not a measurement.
{"formula": "MgAu6In", "space_group": "I4/mmm", "property": "orbital make-up of the electronic states", "method": {"name": "r²SCAN, with Löwdin's projections of the states", "program": "our DFT code", "known_error": "In our tests on 61 crystals, our DFT code and VASP agreed within 0.05 eV on a centre and 1 point on a share nine times in ten, but another choice of orbitals often changes a share by 10 to 60% of itself, and typically moves a centre by 0.1 eV, or by 0.3 for an early metal's d and 0.7 for a metal's p."}, "notes": ["Our DFT code projects the states on free atoms' orbitals, made orthogonal by Löwdin's method, and our own script averages over energy, so counts and shares are approximate.", "A shell's centre is the mean energy of the middle 80% of its filled states, over all its element's atoms, and its marks are the means around their 10% and 90% points. Its count includes its share of the bonds, so a formally empty shell has one too.", "Energies are from the Fermi level, and states are counted down to −12 eV, or −17 for In 5s and In 5p. A shell may have gaps between its marks, so its centre is a mean and needn't be a level. Weight in a distant band can pull a mark far out, and the centre too.", "Densities of states are of both spins, and are converged to about 5%, except beside narrow peaks and in dips. Those at the Fermi level are averaged over about 0.1 eV, so beside a steep edge they take in its tail.", "These states are calculated without spin–orbit coupling, which would split Au 5d and In 5p."], "caution": "Some of these results are doubtful; see the notes after them.", "structure": {"cell": {"a": 5.033, "c": 11.474}, "sites": [["Mg", "2a", 0, 0, 0], ["Au", "4e", 0, 0, 0.2451], ["Au", "8g", 0, 0.5, 0.1244], ["In", "2b", 0, 0, 0.5]], "relaxed_in": "r²SCAN", "starting_structure": "a calculated one from the Alexandria database"}, "values": {"filled_shells": {"Au 5d": {"electrons_per_atom": 9.7, "centre_eV": -4.61, "lower_mark_eV": -6.3, "upper_mark_eV": -2.9}, "In 5s": {"electrons_per_atom": 1.3, "centre_eV": -6.39, "lower_mark_eV": -9.1, "upper_mark_eV": -1.1}, "In 5p": {"electrons_per_atom": 2.6, "centre_eV": -4.16, "lower_mark_eV": -7.4, "upper_mark_eV": -0.6}}, "states_at_the_fermi_level_per_eV_per_atom": 0.33, "mean_states_per_eV_per_atom_in_ranges_from_the_fermi_level": {"−1.5 to 0 eV": 0.28, "−0.3 to 0 eV": 0.33, "0 to 0.3 eV": 0.32, "0 to 1.5 eV": 0.27}, "shares_at_the_fermi_level_percent": {"Au 5d": 20, "In 5p": 18, "In 5s": 6, "the rest": 56}, "states_at_the_fermi_level_per_eV_per_atom_of_its_element": {"Au 5d": 0.088, "In 5s": 0.15, "In 5p": 0.48}}, "ground_state": {"method": "r²SCAN", "program": "our DFT code", "energy_above_hull_meV_per_atom": 38, "magnetic_order": "none"}, "notes_on_the_results": {"notes": ["Within 1.5 eV of the Fermi level the density of states, per eV and atom and averaged over about 0.1 eV, is highest (0.35) at −0.10 eV. Within 1.5 eV of the Fermi level it is lowest (0.23) at the upper end of that range.", "The rest of the states lies in shells that aren't named, such as most elements' outer s, or in no orbital, as between the atoms. At the Fermi level it is so large that the named shells are a poor description. Most metals' empty p shells aren't projected on, so their neighbours' counts and shares take in part of that weight.", "The remaining notes are on the crystal's structure and ground state.", "The crystal's relaxation began in space group Fmmm with 8 atoms in the primitive cell, and ended within 0.03 Å of the higher symmetry of space group I4/mmm.", "Another structure of this formula, one from Alexandria in space group Amm2, lies 19 meV per atom below the crystal."]}, "run_times": {"this_property": ["Our DFT code, r²SCAN single point with density of states (8 atoms, 8×8×8 k-mesh, 14×14×14 k-mesh for the density of states): 24 s on 16 vCPUs (Intel Xeon)."]}}